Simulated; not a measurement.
{"formula": "TiV2C", "space_group": "Cmcm", "property": "optical response and colour of a metal", "method": {"name": "r²SCAN", "program": "dft", "known_error": "In our tests on 21 metals, its reflectance near 633 nm missed the measured one by 4 percentage points in the median, but by 19 to 28 in copper, TiN and AuAl₂, and in an earlier test by 38 in VN."}, "notes": ["The spectrum is that of independent particles, without local fields or spin–orbit coupling. The free electrons' damping isn't calculated, but taken as 0.1 eV. The transitions between bands are smeared by 0.1 eV, and their lifetimes, which would smooth peaks and dips, are left out.", "A reflectance is a flat surface's at normal incidence, and the colour is that of its mirror reflection in daylight. They and ε are means over polarisations. The film is free-standing and has that mean ε, and the sunlight is AM1.5G. The sphere is far smaller than the wavelength, and a value for a range is a mean over photon energy. The dip is the lowest clear local minimum from 390 to 750 nm, and its place is only rough.", "The lowest plasmon is taken as the first energy at which ε₁ rises through zero with an ε₂ under 2, or under 5 if that zero is sharp. The strongest peak of energy loss can lie far higher. Over 8 eV ε₁ often grazes zero, so the plasmon can be many eV wide, and another zero could have counted. Its energy hasn't been tested against measurement."], "structure": {"cell": {"a": 3.068, "b": 8.719, "c": 6.847}, "sites": [["Ti", "4c", 0, 0.0519, 0.25], ["V", "8f", 0, 0.3477, 0.0565], ["C", "4c", 0, 0.7631, 0.25]], "relaxed_in": "r²SCAN", "starting_structure": "a calculated one from the Alexandria database"}, "values": {"unscreened_plasma_energy_of_free_electrons_eV": 3.29, "least_unscreened_plasma_energy_over_polarisations_eV": 2.69, "polarisation_of_plasmon_and_onset": "along a", "lowest_plasmon_eV": 14.5, "interband_onset_eV": null, "reflectance_percent": {"450 nm": 52, "550 nm": 50, "633 nm": 51, "650 nm": 51}, "permittivity_at_633_nm": {"ε1": 7.1, "ε2": 22}, "dip_in_reflectance": {"wavelength_nm": 410, "reflectance_percent": 50}, "interband_ε2": {"0.5 eV": 52, "0.75 eV": 37, "1 eV": 32, "1.25 eV": 30, "1.5 eV": 27, "2 eV": 22, "3 eV": 20, "5 eV": 11}, "colour_CIELAB": {"L*": 77, "a*": 1, "b*": -1, "C*": 1}, "sunlight_absorbed_by_an_opaque_piece_percent": 45, "daylight_through_a_10_nm_film_percent": 20, "width_of_hyperbolic_range_eV": 0.0, "absorption_of_a_small_sphere_in_water_um2_per_um3": {"400 to 700 nm": 10, "700 to 1350 nm": 4.3}, "mean_interband_ε2_from_800_to_2500_nm": 34}, "ground_state": {"method": "r²SCAN", "program": "dft", "energy_above_hull_meV_per_atom": 85, "magnetic_order": "none"}, "notes_on_the_results": {"notes": ["The free electrons' plasma energy is 3.29 eV (3.6 along a, 2.7 along b and 3.5 along c). The plasmon is given for light polarised along a, where the crystal conducts best. That polarisation's ε₁ first rises through zero at 0.54 eV, but with an ε₂ of 44 that is too damped to count as a plasmon. The lowest zero that is sharp, or has little loss, is the plasmon at 14.50 eV.", "For light polarised along a, the ε₂ of the transitions between bands is already over 1 at 0.3 eV, the lowest energy that is looked at, so no onset is given. A clear window, in which it stays under 1 just above the plasmon, is looked for only where the plasmon lies under 5 eV.", "At 633 nm, by axis, ε is 6.3 + 23i along a, 7.7 + 28i along b and 7.3 + 16i along c. Depending on the polarisation, it reflects 52% along a, 56% along b and 45% along c, a contrast of 11 points.", "The absorption of a small sphere of it in water has no strong, clear peak between 0.5 and 5 eV, but rises to 50 μm² per μm³ by 5 eV. The sphere's plasmon needs ε₁ near −3.5 and a small ε₂.", "From 0.38 eV to 0.83 eV, ε₁ is negative for one polarisation and positive for another, and that is the widest of several such stretches. But to count as hyperbolic it has to be larger in size than ε₂ in both, and no such range is 0.05 eV wide. Within that stretch it comes nearest at 0.74 eV, where ε is 9.4 + 42i along a, 8.9 + 45i along b and −7.9 + 34i along c."]}, "run_times": {"this_property": ["r²SCAN single point with independent-particle optics (8 atoms, 750 k-points, 61 empty bands): 6.9 min on 4 vCPUs (AMD EPYC)."]}}